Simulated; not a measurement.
{"what": "Modifying a surface, as before an etch: added F, on bare Mo(100)", "coverage": "6 F atoms in the cell, which is 7.6 per nm², or 3/4 for each (1×1) cell of the unreconstructed face", "series": "The coverage changes, through 1, 2, 4, 6, 8, 12, 16 and 24 in the cell.", "method": "Plane-wave PAW DFT in our DFT code, with a smooth cutoff centred on 570 eV, a shifted 4×4 mesh, a dipole correction, and Gaussian smearing of 0.2 eV, extrapolated to zero. Slabs and gases were relaxed in r²SCAN+rVV10. RPBE and rev-vdW-DF2 are single points on the r²SCAN+rVV10 structures and lattice, and of those only rev-vdW-DF2 has dispersion. The cell keeps the untreated lattice, so a modified layer can be strained. Energies have no zero-point, thermal or spin–orbit terms, and none is a barrier. Each slab's energy had a search for lower electronic states, spin-polarised ones included. Each gas is the lowest of a few shapes, in each functional's own lowest spin, which needn't be the measured ground state.", "starting_surface": "Mo₅₆, over 79.1 Å². The slab was cut from the bulk crystal, with 7 atomic layers. The lowest 2 are held at the bulk's places. It lacks any reconstruction that needs a larger cell or another number of atoms, which the real clean face can have.", "search": "Basin hopping with short anneals, on the learned potentials PET-MAD-XS and PET-MAD-S (1.6), which have no spin, tried 7,139 structures, with the added atoms on the surface, in its bonds and beneath it. From the lowest, 200 more were tried on another learned potential. The lowest structures with other added elements were also tried here, first on a learned potential. The surface's own atoms could move, but none was added or lost. A structure didn't count if a molecule had come off, if two like added atoms had bonded, if one lay among the held atoms, or if it stood over 6 Å above the starting top. DFT calculated 14 of them and relaxed 9, with PET-MAD-S choosing the optimiser's steps. 6 others went uncalculated, for want of time. The lowest in this cell needn't be the real surface's form, nor one that it can reach.", "known_errors": "This kind's check against measurements passed for structures, and missed for energies and levels. In r²SCAN+rVV10, 25 bond lengths of adatoms on metals, Si and Ge were off by a mean 1.3% (0.03 Å), and the commonest site was right in all 30 layers, though for I on Ni(100) the lowest structure was a rebuilt one, and not the measured overlayer. It overbound H, O, Cl and I on metals by a mean 12% of the bond to the free atom (0.41 eV in 14 cases, against a mark of 8%), and by 28% in the four with a halogen. On those 14, rev-vdW-DF2 erred by 12% and RPBE by 5%. They take the lowest calculated coverage, which can be below the measured one. In r²SCAN+rVV10, eight changes of a work function, ionisation energy or electron affinity were off by a mean 38% (0.51 eV, against a mark of 25%), and 11 of 12 measured signs were right. The largest error was 87% (2.6 eV), for O on diamond, where the search found a rebuilt layer that the real surface needn't have. Against nine measured enthalpies of reactions among main-group gases, the bare electronic energies were off by a mean 2% (0.16 eV) in r²SCAN+rVV10, 8% in RPBE, 5% in rev-vdW-DF2 and 2% in HSE06. Against four of tungsten's fluorides, which also lack spin–orbit coupling, r²SCAN+rVV10 overbound by a mean 7% (0.9 eV). Removal energies haven't been checked against measurements, and aren't etch rates. They can jump by several eV between coverages, with how well the hole heals. Of about 1,600 whose remaining atoms another calculation also reached, a fifth were over 10% lower with the rest in its lowest known form. RPBE's removal energies can be far below the others'. In one test each on Si, TiN and HfO₂, relaxing the slabs in RPBE at its own volume raised them by 1, 5 and 19% (up to 0.65 eV), which closed under a fifth of that difference. A second search, twice as hard and from another seed, ended over 0.05 eV a cell above or below the first in 3 of 78 plain overlayers, and in 33 of 76 rebuilt layers. Those 33 differed by a median 3% of the mean reaction energy (0.04 eV), and four by over 10%. On the same structures and one k-point, VASP differed from our DFT code by a mean 0.7% in both 173 reaction energies (0.01 eV) and 100 removal energies (0.03 eV). ", "doubts": ["Some of these results are doubtful; see the notes after them."], "lowest_structure_in_r²SCAN+rVV10": "The added atoms lie on the surface, and break none of its back bonds. New bonds among the surface's own atoms: 2 Mo–Mo. These changes count from a shifted, turned or mirrored copy of the starting surface, which is nearer to this structure.", "reaction_energies_eV (negative is downhill)": [{"reaction": "1/2 F₂(g) → F(surface)", "mean_from_the_starting_surface": {"r²SCAN+rVV10": -4.6, "RPBE": -4.02, "rev-vdW-DF2": -4.33}, "methods_on_its_sign": "they agree", "mean_from_4_to_6_in_the_cell": {"r²SCAN+rVV10": -4.63, "RPBE": -4.04, "rev-vdW-DF2": -4.32}}, {"reaction": "F(g) → F(surface)", "mean_from_the_starting_surface": {"r²SCAN+rVV10": -5.46, "RPBE": -4.99, "rev-vdW-DF2": -5.51}, "methods_on_its_sign": "they agree"}, {"reaction": "HF(g) → F(surface) + 1/2 H₂(g)", "mean_from_the_starting_surface": {"r²SCAN+rVV10": -1.79, "RPBE": -1.32, "rev-vdW-DF2": -1.62}, "methods_on_its_sign": "they agree"}], "taking_off_an_atom": {"about": "The energy to take one atom of the surface into the gas, alone or with ligands from within 5 Å. PET-MAD-S ranked up to 12 unlike atoms that have enough within that reach, mostly with only their own and the nearest others, and DFT relaxed what the easiest of those left behind. That had no further search, so each value is an upper bound on its reaction's energy in this cell. A lone atom was taken from a modified site. Bonds and moves are net changes, since a like atom can drop into the hole. Only these products were tried.", "from_this_surface": [{"leaves_as": "Mo(g)", "its_unpaired_electrons_in_r²SCAN+rVV10": 6, "energy_eV": {"r²SCAN+rVV10": 6.75, "RPBE": 5.77, "rev-vdW-DF2": 7.32}, "methods_on_the_sign": "they agree", "bonds_cut": {"Mo–Mo": 6, "Mo–F": 2}, "net_bonds_gained_by_the_rest": {"Mo–F": -1}, "atoms_tried": 2, "largest_move_of_the_rest_Å": 1.68, "doubts": ["Some of these results are doubtful; see the notes after them."], "notes_on_the_results": {"doubts": ["It's magnetic in r²SCAN+rVV10 (11.8 μB over all atoms) but hardly or not at all in RPBE, so that may be r²SCAN's known excess of magnetism."]}}, {"leaves_as": "MoF₄(g)", "its_unpaired_electrons_in_r²SCAN+rVV10": 2, "energy_eV": {"r²SCAN+rVV10": 7.53, "RPBE": 5.46, "rev-vdW-DF2": 7.15}, "methods_on_the_sign": "they agree", "bonds_cut": {"Mo–F": 7, "Mo–Mo": 6}, "its_ligands": "It had 1 of its 4 ligands, and took 3 from other atoms.", "atoms_tried": 4, "largest_move_of_the_rest_Å": 0.32, "doubts": ["Some of these results are doubtful; see the notes after them."], "notes_on_the_results": {"doubts": ["It's magnetic in r²SCAN+rVV10 (11.6 μB over all atoms) but hardly or not at all in RPBE, so that may be r²SCAN's known excess of magnetism."]}}, {"leaves_as": "MoF₆(g)", "its_unpaired_electrons_in_r²SCAN+rVV10": 0, "energy_eV": {"r²SCAN+rVV10": 9.63, "RPBE": 7.11, "rev-vdW-DF2": 8.63}, "methods_on_the_sign": "they agree", "bonds_cut": {"Mo–F": 10, "Mo–Mo": 6}, "net_bonds_gained_by_the_rest": {"Mo–Mo": -1}, "its_ligands": "It had 2 of its 6 ligands, and took 4 from other atoms.", "atoms_tried": 1, "largest_move_of_the_rest_Å": 0.36, "doubts": ["Some of these results are doubtful; see the notes after them."], "notes_on_the_results": {"doubts": ["It's magnetic in r²SCAN+rVV10 (11.4 μB over all atoms) but hardly or not at all in RPBE, so that may be r²SCAN's known excess of magnetism."]}}], "from_the_starting_surface": [{"leaves_as": "Mo(g)", "its_unpaired_electrons_in_r²SCAN+rVV10": 6, "energy_eV": {"r²SCAN+rVV10": 6.42, "RPBE": 5.95, "rev-vdW-DF2": 7.12}, "methods_on_the_sign": "they agree", "bonds_cut": {"Mo–Mo": 6}, "atoms_tried": 3, "largest_move_of_the_rest_Å": 0.22, "doubts": ["Some of these results are doubtful; see the notes after them."], "notes_on_the_results": {"doubts": ["It's magnetic in r²SCAN+rVV10 (11.4 μB over all atoms) but hardly or not at all in RPBE, so that may be r²SCAN's known excess of magnetism."]}}]}, "the_modified_layer": {"about": "All in r²SCAN+rVV10, as means over each group. For the surface's own atoms, two numbers are the values before and after the modification. Bonds are judged by distance. A back bond joins two of the starting surface's atoms, other than H and terminal groups, and counts as broken once it's 25% longer or another atom has gone into it. ICOHP (more negative for a stronger covalent bond, and not a bond energy) and the bond order ICOBI come from our DFT code's own, still provisional projection, and compare only between bonds of the same elements. Bader's charges are left out where their basins are in doubt. Löwdin's depend on the projection, and show only trends.", "added_atoms": [{"atoms": "6 F, bonded to 2 Mo", "height_over_those_Å": 1.51, "Bader_charge_e": -0.7, "Löwdin_charge_e": -0.49, "F–Mo": {"length_Å": 2.103, "range_Å": [2.06, 2.16], "ICOHP_eV": -2.8, "ICOBI": 0.31}}], "lowest_and_highest_added_atom_over_the_starting_top_Å": [1.6, 1.6], "mean_distance_to_the_nearest_like_added_atom_Å": {"F": 3.02}, "the_surface's_atoms": [{"atoms": "4 Mo, bonded to 1 F of the added atoms", "rise_Å": 0.04, "Bader_charge_e": [-0.1, 0.32], "change_of_Löwdin_charge_e": 0.31, "size_of_the_Hirshfeld_moment_μB": [0, 0.07], "back_bonds_an_atom": {"before": 6.0, "kept": 6.0}, "kept_back_bonds": {"to": "Mo", "length_Å": [2.713, 2.772], "ICOHP_eV": [-2.18, -2.04], "ICOBI": [0.605, 0.592]}}, {"atoms": "4 Mo, bonded to 2 F of the added atoms", "rise_Å": 0.1, "Bader_charge_e": [-0.1, 0.61], "change_of_Löwdin_charge_e": 0.5, "size_of_the_Hirshfeld_moment_μB": [0, 0.06], "back_bonds_an_atom": {"before": 6.0, "kept": 6.0, "new": {"Mo": 1.0}}, "kept_back_bonds": {"to": "Mo", "length_Å": [2.713, 2.808], "ICOHP_eV": [-2.18, -1.77], "ICOBI": [0.605, 0.492]}}], "broken_back_bonds_in_the_cell": 0, "the_cell's_net_and_summed_absolute_moments_μB": {"before": [6.67, 10.8], "after": [-7.62, 11.8], "note": "9.3 of that last sum lies on the held atoms at the slab's back, and not in the modified layer."}}, "levels_eV": {"work_function_before_and_after": {"r²SCAN+rVV10": [4.15, 5.35], "RPBE": [3.91, 5.08], "rev-vdW-DF2": [4.36, 5.48]}, "its_change": {"r²SCAN+rVV10": 1.2, "RPBE": 1.17, "rev-vdW-DF2": 1.12}}, "other_structures": {"others_that_r²SCAN+rVV10_relaxed_to_within_0.01_to_0.2_eV_a_cell": 2}, "structure": {"about": "Relaxed in r²SCAN+rVV10, in Cartesian Å, and without its 32 deepest atoms.", "cell": [[8.893, 0.0, 0.0], [0.0, 8.893, 0.0], [0.0, 0.0, 29.0]], "added": ["F 3.33 3.33 12.90", "F 3.33 7.78 12.90", "F 5.42 1.15 12.90", "F 5.42 5.59 12.90", "F 1.25 1.07 12.90", "F 1.25 5.52 12.90"], "others": ["Mo 4.33 2.27 11.40", "Mo 4.33 6.72 11.40", "Mo 2.34 8.84 11.40", "Mo 2.34 4.40 11.40", "Mo 6.50 0.34 11.34", "Mo 6.50 4.79 11.34", "Mo 0.17 1.88 11.34", "Mo 0.17 6.33 11.34", "Mo 6.68 6.73 9.87", "Mo 6.68 2.28 9.87", "Mo 8.88 8.84 9.87", "Mo 8.88 4.39 9.87", "Mo 4.45 0.02 9.84", "Mo 2.22 2.20 9.84", "Mo 4.45 4.47 9.84", "Mo 2.22 6.64 9.84", "Mo 2.22 4.43 8.25", "Mo 4.45 2.24 8.25", "Mo 2.22 8.88 8.25", "Mo 4.45 6.68 8.25", "Mo 6.67 4.46 8.25", "Mo 8.89 2.21 8.25", "Mo 8.89 6.65 8.25", "Mo 6.67 0.02 8.25"]}, "notes_on_the_results": {"doubts": ["It's magnetic in r²SCAN+rVV10 (11.8 μB over all atoms) but hardly or not at all in RPBE, so that may be r²SCAN's known excess of magnetism.", "Of the starting surface: It's magnetic in r²SCAN+rVV10 (10.8 μB over all atoms) but hardly or not at all in RPBE, so that may be r²SCAN's known excess of magnetism."]}, "run_times": ["r²SCAN+rVV10 relaxation of the starting surface in our DFT code, with other functionals' single points (56 atoms): 2,791 s on 32 vCPUs (AMD EPYC).", "r²SCAN+rVV10 relaxations of a gas in our DFT code, with other functionals' single points, 7 runs (1 to 7 atoms): 29 to 1,851 s each on 8 vCPUs (AMD EPYC).", "r²SCAN+rVV10 relaxations with the treatment undone, in our DFT code (56 atoms): 1,152 s on 32 vCPUs (AMD EPYC 9755).", "r²SCAN+rVV10 relaxations of the surfaces that products leave behind, in our DFT code, with other functionals' single points, 2 runs (55 to 61 atoms): 1,841 to 11,651 s each on 32 vCPUs (AMD EPYC, AMD EPYC 9755).", "basin hopping on the learned potentials PET-MAD-XS and PET-MAD-S (1.6), 2 runs (62 atoms): 442 to 622 s each on 16 vCPUs (AMD EPYC).", "random changes to structures, with no calculation: 7 s on 4 vCPUs (Intel Xeon).", "relaxations with a learned potential, and not DFT, 2 runs (62 atoms): 2 to 28 s each on one shared H100.", "r²SCAN+rVV10 relaxations of a coverage's candidates in our DFT code, with other functionals' single points (62 atoms): 21,544 s on 32 vCPUs (Intel Xeon)."]}